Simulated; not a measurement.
{"formula": "W3Mo", "space_group": "Fm-3m", "property": "surface energy and work function", "of": {"face": "(1 0 0)", "termination": "half a plane of WMo, with 2 W at 1.58 Å beneath it as cut"}, "method": {"name": "r²SCAN on a slab", "program": "dft", "known_error": "In our r²SCAN tests, work functions were 0.2 eV too low on average and up to 0.7 (37 faces of 16 crystals), and five elements' mean surface energies within 21% of measurement; compounds' are untested."}, "notes": ["The surface stress is rough: in our test on one face of a metal, it went from 0.8 to 1.9 N/m with the mesh and the thickness.", "The cut leaves half of one plane on each side, and a face that ends in a whole plane can have very different values.", "The cut breaks 39.9 W–Mo (2.74 to 3.16 Å) and 30.0 W–W (2.74 to 3.16 Å) bonds per nm², for the two new faces together.", "The slab is bare and stoichiometric. A learned potential (PET-OMat) chose its cut and starting positions, from which r²SCAN relaxed it. A reconstruction may have been missed, and no other thickness was tried.", "The values leave out spin–orbit coupling."], "values": {"surface_energy_J_per_m2": 4.05, "work_function_eV": 3.66, "tensile_surface_stress_averaged_over_directions_N_per_m": 3.6, "outer_atoms_move_out_from_slab_middle_A": {"W": -0.27, "Mo": -0.25}}, "structure": {"cell": {"a": 6.329}, "sites": [["W", "4a", 0, 0, 0], ["W", "8c", 0.25, 0.25, 0.25], ["Mo", "4b", 0.5, 0.5, 0.5]], "relaxed_in": "r²SCAN", "starting_structure": "a calculated one from the Open Quantum Materials Database", "slab": {"atoms": 40, "thickness_A": 15.8, "surface_cell": {"a": 6.33, "b": 6.33, "gamma": 90.0}}}, "ground_state": {"method": "r²SCAN", "program": "dft", "energy_above_hull_meV_per_atom": 2, "magnetic_order": "none"}, "notes_on_the_results": {"notes": ["Another cut of this face gives 4.19 J/m², as the mean of its two sides.", "Another cut of this face gives 4.13 J/m², as the mean of its two sides."]}, "run_times": {"this_property": ["The learned potential PET-OMat, first guess at the structure, which DFT may not use (4 atoms): 11 s on 4 vCPUs (AMD EPYC).", "The learned potential PET-OMat, screening and relaxations of candidate slabs, 3 runs (at most 112 atoms): from 17 s (1 face) to 49 s (8 faces) on 16 vCPUs, summing to 1.8 min.", "r²SCAN relaxation in a fixed cell, 6 runs (cell with vacuum): from 18 s (16 atoms, 81 k-points, 6 steps) to 2.6 min (40 atoms, 45 k-points, 7 steps) on 16 vCPUs (AMD EPYC), summing to 5.6 min.", "r²SCAN single point, 8 runs: from 11 s (16 atoms, 169 k-points, cell with vacuum) to 2.0 min (40 atoms, 91 k-points, cell with vacuum) on 16 vCPUs (AMD EPYC), summing to 5.3 min.", "r²SCAN single point, 4 runs: from 26 s (4 atoms, 3,042 k-points) to 48 s (4 atoms, 3,393 k-points) on 4 vCPUs (AMD EPYC), summing to 2.5 min.", "Together these used 3.5 vCPU-hours.", "These runs were for 6 cuts of its faces together."]}}